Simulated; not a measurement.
{"formula": "Y2Si3O3N4", "space_group": "P-42_1m", "property": "second-order optical susceptibility", "method": {"name": "r²SCAN perturbation theory to third order, for the electrons at low frequency with the ions held", "program": "The DFT code, with our own scripts for the figures over directions", "known_error": "In our tests on 17 crystals with gaps over 1.5 eV in r²SCAN, a main entry was typically 15% from the one measured with infrared light and at worst 3 times it, in NaNO₂, and small entries were far rougher."}, "notes": ["The response has local fields but no excitons, and keeps r²SCAN's own gap, which is about 3.3 eV on its k-mesh, though a mesh can miss the band edges.", "d is half of χ⁽²⁾, in Voigt's notation with x, y and z along a, b and c. Symmetry, and Kleinman's at low frequency, gives the entries that aren't listed, and all change sign in the inverted crystal.", "A powder's d is Kurtz and Perry's root mean square over orientations, which ignores phase matching. The largest d is a size, without its sign.", "Miller's ratio is the powder's d over the cube of the mean linear susceptibility.", "The remaining notes are on the crystal's structure and ground state.", "The gap in r²SCAN is typically 20 to 30% too narrow, by our tests."], "values": {"powder_d_pm_per_V": 2.27, "largest_d_with_pump_and_harmonic_polarised_alike_pm_per_V": 3.1, "light_polarised_for_that_d": "at θ = 55° from z and φ = 45° from x", "d_pm_per_V": {"d14": -2.69}, "refractive_indices_for_light_polarised": {"across c": 2.045, "along c": 2.042}, "miller_ratio_pm_per_V": 0.071}, "structure": {"cell": {"a": 7.591, "c": 4.903}, "sites": [["Y", "4e", 0.1702, 0.6702, 0.4965], ["Si", "2a", 0, 0, 0], ["Si", "4e", 0.3551, 0.8551, 0.0549], ["O", "2c", 0, 0.5, 0.8165], ["O", "4e", 0.3688, 0.8688, 0.7218], ["N", "8f", 0.0766, 0.1677, 0.7928]], "relaxed_in": "r²SCAN", "starting_structure": "a calculated one from the Materials Project"}, "ground_state": {"method": "r²SCAN", "program": "dft", "energy_above_hull_meV_per_atom": 26, "magnetic_order": "none"}, "run_times": {"this_property": ["r²SCAN DFPT Raman tensors and χ⁽²⁾ with their ground state (24 atoms, 16 k-points, 36-point k-mesh for the density and further k-points of its own for the field's response): 38 s on 16 vCPUs (AMD EPYC)."]}}